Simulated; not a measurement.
{"formula": "CCl4", "space_group": "P2_1/c", "property": "Bader charges", "method": {"name": "r²SCAN+rVV10, with Bader's analysis of the density", "program": "our DFT code", "known_error": "In our tests on over 100 crystals, our DFT code's and VASP's mean charges of an element differed by 0.01 e in the median, and by about 0.3 e at most, in perchlorates, where our DFT code's match a calculation with all the electrons."}, "notes": ["A Bader charge is not an oxidation state: in a salt it's usually smaller, and in an alloy it also counts how the atoms share the space.", "Our own script averages the atoms' charges, and gives any maximum of the density on a bond between two like atoms of a non-metal or metalloid to those atoms.", "The remaining notes are on the crystal's structure and ground state.", "In a crystal of molecules, the gap in r²SCAN+rVV10 was typically 35 to 45% narrower than by G₀W₀ in our tests."], "structure": {"cell": {"a": 9.157, "b": 5.819, "c": 9.297, "beta": 104.15}, "sites": [["C", "4e", 0.2491, 0.0664, 0.1559], ["Cl", "4e", 0.0946, 0.5733, 0.7021], ["Cl", "4e", 0.2014, 0.1423, 0.6111], ["Cl", "4e", 0.2917, 0.5722, 0.5016], ["Cl", "4e", 0.4083, 0.0535, 0.309]], "relaxed_in": "r²SCAN+rVV10", "starting_structure": "a calculated one from the Materials Cloud three-dimensional crystals database, as copied in the data set Massive Atomic Diversity"}, "values": {"mean_charges_e": {"C": 0.52, "Cl": -0.13}, "mean_basin_volumes_Å3": {"C": 6.0, "Cl": 28.5}}, "ground_state": {"method": "r²SCAN+rVV10", "program": "our DFT code", "energy_above_hull_meV_per_atom": 0, "magnetic_order": "none"}, "run_times": {"this_property": ["Our DFT code, r²SCAN+rVV10 single point with Bader charges (20 atoms, 80 k-points): 12 s on 16 vCPUs (AMD EPYC)."]}}